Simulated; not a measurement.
{"formula": "HfNiP2", "space_group": "P4/nmm", "property": "optical response and colour of a metal", "method": {"name": "r²SCAN", "program": "dft", "known_error": "In our tests on 21 metals, its reflectance near 633 nm missed the measured one by 4 percentage points in the median, but by 19 to 28 in copper, TiN and AuAl₂, and in an earlier test by 38 in VN."}, "notes": ["The spectrum is that of independent particles, without local fields or spin–orbit coupling. The free electrons' damping isn't calculated, but taken as 0.1 eV. The transitions between bands are smeared by 0.1 eV, and their lifetimes, which would smooth peaks and dips, are left out.", "A reflectance is a flat surface's at normal incidence, and the colour is that of its mirror reflection in daylight. They and ε are means over polarisations. The film is free-standing and has that mean ε, and the sunlight is AM1.5G. The sphere is far smaller than the wavelength, and a value for a range is a mean over photon energy.", "The lowest plasmon is taken as the first energy at which ε₁ rises through zero with an ε₂ under 2, or under 5 if that zero is sharp. The strongest peak of energy loss can lie far higher. Over 8 eV ε₁ often grazes zero, so the plasmon can be many eV wide, and another zero could have counted. Its energy hasn't been tested against measurement."], "values": {"unscreened_plasma_energy_of_free_electrons_eV": 4.27, "least_unscreened_plasma_energy_over_polarisations_eV": 2.56, "polarisation_of_plasmon_and_onset": "across c", "lowest_plasmon_eV": 20.78, "interband_onset_eV": null, "reflectance_percent": {"450 nm": 51, "550 nm": 52, "633 nm": 55, "650 nm": 57}, "permittivity_at_633_nm": {"ε1": -1.6, "ε2": 19}, "interband_ε2": {"0.5 eV": 58, "0.75 eV": 51, "1 eV": 46, "1.25 eV": 36, "1.5 eV": 30, "2 eV": 19, "3 eV": 16, "5 eV": 9.6}, "plasmonic_quality_−ε1/ε2_at_633_nm": 0.08, "colour_CIELAB": {"L*": 78, "a*": 1, "b*": 1, "C*": 2}, "sunlight_absorbed_by_an_opaque_piece_percent": 40, "daylight_through_a_10_nm_film_percent": 23, "width_of_hyperbolic_range_eV": 0.0, "absorption_of_a_small_sphere_in_water_um2_per_um3": {"400 to 700 nm": 14, "700 to 1350 nm": 4.2}, "mean_interband_ε2_from_800_to_2500_nm": 43}, "structure": {"origin_choice": 2, "cell": {"a": 3.579, "c": 8.831}, "sites": [["Hf", "2c", 0.25, 0.25, 0.2697], ["Ni", "2a", 0.75, 0.25, 0], ["P", "2b", 0.75, 0.25, 0.5], ["P", "2c", 0.25, 0.25, 0.8426]], "relaxed_in": "r²SCAN", "starting_structure": "a calculated one from the Alexandria database"}, "ground_state": {"method": "r²SCAN", "program": "dft", "energy_above_hull_meV_per_atom": 48, "magnetic_order": "none"}, "notes_on_the_results": {"notes": ["The free electrons' plasma energy is 4.27 eV (4.9 across c and 2.6 along c). The plasmon is given for light polarised across c, where the crystal conducts best. That polarisation's ε₁ first rises through zero at 2.27 eV, but with an ε₂ of 19 that is too damped to count as a plasmon. The lowest zero that is sharp, or has little loss, is the plasmon at 20.78 eV.", "For light polarised across c, the ε₂ of the transitions between bands is already over 1 at 0.3 eV, the lowest energy that is looked at, so no onset is given. A clear window, in which it stays under 1 just above the plasmon, is looked for only where the plasmon lies under 5 eV.", "At 633 nm, by axis, ε is −3.6 + 19i across c and 2.4 + 21i along c. Depending on the polarisation, it reflects 56% across c and 52% along c, a contrast of 4 points.", "The absorption of a small sphere of it in water has no strong, clear peak between 0.5 and 5 eV, but rises to 52 μm² per μm³ by 5 eV. The sphere's plasmon needs ε₁ near −3.5 and a small ε₂.", "From 0.31 eV to 2.26 eV, ε₁ is negative for one polarisation and positive for another, and that is the widest of several such stretches. But to count as hyperbolic it has to be larger in size than ε₂ in both, and no such range is 0.05 eV wide. Within that stretch it comes nearest at 0.66 eV, where ε is −20 + 61i across c and 14 + 44i along c."]}, "run_times": {"this_property": ["r²SCAN single point with independent-particle optics (8 atoms, 576 k-points, 112 bands, k·p interpolation between the k-points): 72 s on 4 vCPUs (AMD EPYC)."]}}